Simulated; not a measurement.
{"formula": "Bi4MnS7", "space_group": "C2/m", "property": "lattice thermal conductivity", "of": {"temperature_K": 600}, "method": {"name": "the phonons' Boltzmann equation with three-phonon, four-phonon and isotope scattering but none by spins, and wave-like tunnelling between branches, on forces from r²SCAN", "program": "The DFT code, phono3py 4.13 and FourPhonon 1.3, with our own scripts for the force constants", "known_error": "In our tests near 300 K, some in PBEsol, crystals that were too anharmonic for this method or had imaginary modes came out at 0.3 to 4 times the measured value."}, "notes": ["An element's sites are numbered in the order in which the structure lists them.", "Wavevectors q are in the reciprocal axes of the conventional cell.", "The vibrations are calculated without spin–orbit coupling, which can shift them with such heavy atoms.", "The remaining notes are on the crystal's structure and ground state.", "A non-collinear magnetic order, of which none was calculated, may be lower.", "The ground state's two gaps alone don't show whether spin–orbit coupling has inverted the bands.", "Without spin–orbit coupling, the gap in r²SCAN of a compound of Pb, Bi or Po can be far wider than the real one, as it is in PbTe and Bi₂Te₃.", "With spin–orbit coupling a gap in r²SCAN is usually too narrow, unless the bands are inverted, so it needn't be nearer the real one than the gap without.", "r²SCAN can choose the wrong magnetic order, or give one to a crystal that really has none."], "caution": "Some of these results are doubtful; see the notes after them.", "structure": {"cell": {"a": 12.923, "b": 3.978, "c": 11.99, "beta": 104.75}, "sites": [["Bi", "4i", 0.1204, 0, 0.4257], ["Bi", "4i", 0.3198, 0, 0.1595], ["Mn", "2a", 0, 0, 0], ["S", "2d", 0, 0.5, 0.5], ["S", "4i", 0.0317, 0, 0.8051], ["S", "4i", 0.2566, 0, 0.6403], ["S", "4i", 0.3516, 0, 0.9524]], "relaxed_in": "r²SCAN", "starting_structure": "a measured one from the Crystallography Open Database"}, "values": {"conductivity_W_per_m_K": null}, "ground_state": {"method": "r²SCAN", "program": "dft", "energy_above_hull_meV_per_atom": 7, "magnetic_order": "antiferromagnetic"}, "notes_on_the_results": {"notes": ["The conductivity isn't settled, since at 600 K the calculated widths of its phonons are on average 33.9% of their frequencies, counting none as over 100%, and we trust this perturbation theory only up to 8%. Without four-phonon scattering, whose calculated rates are unsure once they are so high, the mean width would be 20.8%. The fitted force constants give no imaginary phonon.", "The solution itself came to 0.55 W/(m K), as a mean over directions. That and the figures below may be far off, and count as no values. In our tests, crystals that were too anharmonic mostly came out at 0.4 to 0.9 times their measured conductivities, but CuI at 4 times. The force constants were fitted to the forces in 58 randomly displaced supercells, with Born charges found by perturbation theory with PBEsol+U, on the crystal as relaxed in that, with a U of 3.9 eV on Mn.", "By direction, the solution came to 0.53 W/(m K) along a, 0.70 along b and 0.44 along c.", "The forces are those of the antiferromagnetic state that was calculated, at 0 K. Its spins then have less symmetry than the crystal, so the fit averages the force constants over their domains, and misses the harmonic forces by 0.4%. Heat that the spins carry is left out, and so is their scattering of phonons. That scattering would lower the lattice's part, above all where the spins are disordered. In our test at 300 K, MnF₂, MnO and MnTe, and NiO and Fe₂O₃ with a U, came out at 0.7 to 1.4 times their measured conductivities, but Cr₂O₃ at 3.4 times.", "The heat capacity is 1.64 MJ/(m³ K). In displacements as large as classical thermal motion's, the cubic forces are 29% of the harmonic ones. The strongest bonds set that figure, which says little of a loosely held atom. Over all the modes, most of which carry little heat, the phonons' widths are on average 33.9% of their frequencies, and would be 20.8% without four-phonon scattering. Four-phonon collisions make 34% of the scattering of those that carry the heat.", "Half of the heat is carried by phonons below 32 cm⁻¹, and nine tenths below 197, in a spectrum that reaches 304. Half is carried by free paths of over 1.5 nm, in modes that hold 1.5% of the heat capacity. Half is carried by phonons that are faster than 1.5 km/s, and half by those that live longer than 1.2 ps. These medians follow whichever modes still carry the heat, so more scattering can raise them.", "By frequency, in steps of 25 cm⁻¹ from zero, the shares of the heat are 41, 26, 5, 4, 3, 5, 4, 4, 3 and 2%, with 4% above 250. By branch, counted from the lowest at each wavevector, the first 6 carry 21, 16, 15, 6, 4 and 5%, and the other 30 together 34%.", "These are the 8 modes with the largest shares of the heat on this mesh of 750 wavevectors, each with its number of equivalent wavevectors, its frequency, speed and lifetime, and their joint share: branch 3 at q = (0, 0, 1/5), ×2, 17 cm⁻¹, 2.6 km/s, 12 ps, 3.6%; branch 2 at q = (0, 0, 1/5), ×2, 11 cm⁻¹, 1.9 km/s, 24 ps, 3.6%; branch 3 at q = (1/5, 0, 0), ×2, 17 cm⁻¹, 3.1 km/s, 8.7 ps, 3.4%; branch 1 at q = (1/5, 1/15, 0), ×4, 12 cm⁻¹, 1.6 km/s, 13 ps, 2.4%; branch 3 at q = (1/5, 0, −1/5), ×2, 21 cm⁻¹, 2.8 km/s, 6.6 ps, 2.2%; branch 1 at q = (0, 1/15, 0), ×2, 8 cm⁻¹, 1.4 km/s, 23 ps, 2.0%; branch 2 at q = (1/5, 1/15, −1/5), ×4, 17 cm⁻¹, 1.8 km/s, 7.0 ps, 1.7%; branch 2 at q = (1/5, 1/15, 0), ×4, 15 cm⁻¹, 1.8 km/s, 6.9 ps, 1.6%. The modes nearest Γ also stand for the longer waves that the mesh misses, so their shares, and those of the lowest frequencies, depend on the mesh. The four-phonon rates are sampled at random, so the lifetime and share of a mode that is scattered mostly that way can be far off.", "It would be 21% higher without four-phonon scattering, the same with one isotope of each element, and the same by relaxation times, which treat every collision as resisting the flow. Tunnelling between modes gives 71% of it, or 0.39 W/(m K), which is left out of the shares of the heat above. Our own correction for the longest sound waves, which phono3py's mesh samples poorly, gives 4% of the conductivity. In grains of 100 nm, whose walls scatter every phonon, it is 0.54 W/(m K), or 98% as much. Of the heat in those grains, tunnelling aside, half is carried below 36 cm⁻¹ and nine tenths below 202, and the lowest three branches carry 47%. With the bulk crystal's tunnelling, the conductivity within such a grain is 0.51 W/(m K) along a, 0.69 along b and 0.42 along c. Tunnelling isn't calculated again for the mean values without four-phonon scattering, with one isotope of each element and in grains, but is held at 0.39 W/(m K).", "By the fitted force constants, the lowest optical mode at Γ is 21 cm⁻¹, moving the atoms mostly along b, with 81% of its kinetic energy on Bi (42% on Bi1 and 39% on Bi2) and 14% on S; and the lowest mode of the waves that double the cell, at q = (0, 0, 1/2), is 13 cm⁻¹, moving the atoms mostly along b, with 76% of its kinetic energy on Bi (76% on Bi2), 14% on S and 10% on Mn. Under 40 cm⁻¹ the fit can be off by tens of cm⁻¹, and can hide a weak instability.", "At 600 K its phonons are strongly damped. Heat then also shifts their frequencies, which is left out, and can change the value by a third or more.", "A separate calculation of its harmonic spectrum, by frozen waves, found no imaginary mode at its own wavevectors."]}, "run_times": {"this_property": ["Drawing of randomly displaced supercells: 2 s on 4 vCPUs (AMD EPYC).", "r²SCAN single point, 62 runs (spin-polarised): from 23 s (72 atoms, 3 k-points) to 1.8 min (120 atoms, 6 k-points) on 16 vCPUs (AMD EPYC), summing to 59 min.", "PBEsol+U single point, 2 runs (24 atoms, spin-polarised): 8 s (18 k-points) and 19 s (80 k-points) on 16 vCPUs (AMD EPYC).", "PBEsol+U relaxation (24 atoms, 18 k-points, spin-polarised, 7 steps): 17 s on 16 vCPUs (AMD EPYC).", "PBEsol+U single point with band energies, 3 runs (24 atoms, 80 k-points, spin-polarised): from 30 s (bands at 44 k-points) to 60 s (bands at 93 k-points) on 16 vCPUs (AMD EPYC), summing to 2.2 min.", "PBEsol+U DFPT permittivity and Born charges with their ground state (24 atoms, 48 k-points, 480-point k-mesh for the field's response in a reduced basis, spin-polarised): 37 min on 32 vCPUs (Intel Xeon).", "phono3py and FourPhonon, phonon Boltzmann transport with three-phonon scattering and randomly sampled four-phonon processes, after a fit of force constants to given forces (12 atoms, 750 three-phonon q-points): 8.7 min on 16 vCPUs (Intel Xeon).", "Together these used 39 vCPU-hours."]}}